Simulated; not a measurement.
{"formula": "MnInF5", "space_group": "Immm", "property": "relaxed structure and formation energy", "method": {"name": "r²SCAN+U (U = 1.7 eV on Mn)", "program": "dft", "known_error": "On oxides and halides with a U in our tests, it missed measured formation enthalpies by 0.03 eV per atom and volumes by 1% on average. Its competing phases and elements may have used any of our builds. Put on one zero, their energies agreed within 0.13 meV per atom in nine of ten, but about one magnetic run in fifty ended in another state."}, "notes": ["A learned potential took the relaxation's first steps, and DFT finished it. No distortion of lower symmetry was looked for, except any that an order of spins or orbitals brings, so the crystal may be unstable against one.", "The hull is built from a list of measured and predicted phases of these elements, in the same method. Most of those were relaxed by a learned potential and then loosely by DFT, which in a few left the potential's cell as it was.", "The energies of the metals with a U, and of O₂, F₂ and Cl₂, each have a shift that is fitted to measured formation enthalpies.", "In our tests on fluorides of Cr and Co, the method favoured the metal's higher valence by about 0.2 eV per metal atom, which bears on the energy above the hull.", "A label such as F1 counts that element's sites, in the structure's order.", "The formation energy is relative to Mn's fitted energy, tetragonal In and F₂'s fitted energy.", "Its gap is called direct or indirect in the zone of the magnetic cell, which is twice as large as the crystal's primitive cell and folds its bands.", "In our tests on five chlorides and bromides, the gap in r²SCAN with a U was up to 1.5 eV too narrow. We have tested no fluoride, whose gap may be several eV too narrow.", "r²SCAN+U can choose the wrong magnetic order, or give one to a crystal that really has none."], "structure": {"cell": {"a": 4.033, "b": 6.655, "c": 8.089}, "sites": [["Mn", "2a", 0, 0, 0], ["In", "2c", 0.5, 0.5, 0], ["F", "2d", 0.5, 0, 0.5], ["F", "4h", 0, 0.3113, 0.5], ["F", "4i", 0, 0, 0.2436]], "relaxed_in": "r²SCAN+U (U = 1.7 eV on Mn)", "before_relaxation": {"source": "a guess, made by putting other elements into a known structure and scaling its cell", "space_group": "Immm", "cell": {"a": 3.981, "b": 7.049, "c": 8.391}, "sites": [["Mn", "2a", 0, 0, 0], ["In", "2c", 0.5, 0.5, 0], ["F", "2d", 0.5, 0, 0.5], ["F", "4h", 0, 0.294, 0.5], ["F", "4i", 0, 0, 0.2593]]}}, "values": {"formation_energy_eV_per_atom": -2.795, "energy_above_hull_meV_per_atom": 82, "band_gap_eV": 2.97, "gap_is_direct": true, "least_direct_gap_eV": 2.97, "density_g_per_cm3": 4.05, "volume_Å3_per_atom": 15.51, "magnetic_order": "antiferromagnetic", "kind_of_order_is_decided_in_this_method": true, "net_moment_μB_per_formula_unit": 0.0, "dimensions_of_bonding": 3, "is_polar": false, "nearest_neighbours_Å": {"Mn–F": 1.97, "In–F": 2.02}, "neighbours": {"Mn": "6 F (2 at 1.97 and 4 at 2.38 Å, the nearest two 180° apart)", "In": "6 F (2 at 2.02 and 4 at 2.07 Å) [InF₆ octahedron]", "F1": "2 In at 2.02 Å (180° apart)", "F2": "1 In at 2.07 Å and 2 Mn at 2.38 Å", "F3": "1 Mn at 1.97 Å and 1 In at 2.07 Å (Mn–F–In 180°)"}, "shortest_distances_of_other_pairs_Å": {"Mn–In": 3.89}, "lowest_mixture_of_other_formulas": [{"formula": "InF3", "space_group": "R-3c", "share_of_atoms": 0.571, "formation_energy_eV_per_atom": -2.82, "structure_is_from": "the Materials Project"}, {"formula": "MnF2", "space_group": "P4_2/mnm", "share_of_atoms": 0.429, "formation_energy_eV_per_atom": -2.953, "structure_is_from": "the Materials Project"}], "energy_above_that_mixture_meV_per_atom": 82}, "notes_on_the_results": {"notes": ["Through its 6 F, Mn shares edges with 2 Mn, and corners with 6 In. Through its 6 F, In shares corners with 6 Mn and 2 In (In–F–In 180°).", "Another structure of this formula, one built by analogy in space group Cmcm, lies 9 meV per atom below the crystal. That structure has a formation energy of −2.804 eV per atom and 15.2 Å³ per atom, and is listed with 14 atoms in its primitive cell. On its own mesh of k-points, that structure's gap is 2.9 eV in r²SCAN+U (a full calculation may find another magnetic order, and a gap that differs by about 1 eV).", "The relaxed crystal is itself among the listed phases, one built by analogy.", "Occupations of the d shells' natural orbitals, out of 1 for each spin, with U = 1.7 eV on Mn: Mn, majority 1.00 × 4, 0.97 and minority 0.08, 0.03 × 3, 0.01."]}, "run_times": {"relaxation_and_ground_state": ["The learned potential PET-OMat, first guess at the structure, which DFT may not use (7 atoms): 13 s on 4 vCPUs (AMD EPYC).", "r²SCAN+U single point, 9 runs (spin-polarised): from 7 s (7 atoms, 96 k-points, light settings) to 15 s (7 atoms, 360 k-points) on 4 vCPUs (AMD EPYC), summing to 91 s.", "r²SCAN+U single point (14 atoms, 180 k-points, spin-polarised): 11 s on 16 vCPUs (AMD EPYC).", "r²SCAN+U relaxation (7 atoms, 96 k-points, spin-polarised, 5 steps): 14 s on 4 vCPUs (AMD EPYC).", "r²SCAN+U single point with band energies, 2 runs (14 atoms, 180 k-points, spin-polarised): 10 s (bands at 11 k-points) and 11 s (bands at 78 k-points) on 16 vCPUs (AMD EPYC).", "Together these used 16 vCPU-minutes."]}}